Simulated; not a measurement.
{"formula": "Ba4Ga4SnSe12", "space_group": "P-42_1c", "property": "an insulator's quasiparticle gap, as photoemission measures it", "method": {"name": "G₀W₀, starting from the crystal as relaxed in r²SCAN+rVV10", "program": "dft", "settings": {"start": "r²SCAN"}, "as_run": ["G₀W₀ from r²SCAN, by the DFT code, on the structure that r²SCAN+rVV10 relaxed in the DFT code, with the screening's full dependence on frequency and without spin–orbit coupling or phonons."], "by_quantity": ["band gap, least direct gap: G₀W₀ from r²SCAN"], "in_general": "One step of many-body perturbation theory corrects a starting functional's band edges for screened exchange and correlation. Excitons, phonons and spin–orbit coupling, which usually lower absorption edges, are left out. Started from r²SCAN it averaged 0.1 eV above 24 simple solids' measured gaps, and started from HSE06 0.3, scattering by 0.2. From r²SCAN, shallow filled d levels left gaps too narrow, by 1.4 eV in CuCl and 0.5 in ZnO, probably partly because our basis is incomplete. The DFT code calculates the quasiparticle levels. Our own scripts extrapolate them in plane waves and k-points, interpolate the corrections onto the crystal's denser bands, and for heavy atoms may estimate spin–orbit coupling from its effect in r²SCAN."}, "notes": ["G₀W₀ from r²SCAN, by the DFT code, on the structure that r²SCAN+rVV10 relaxed in the DFT code, with the screening's full dependence on frequency and without spin–orbit coupling or phonons."], "structure": {"cell": {"a": 13.663, "c": 6.487}, "sites": [["Ba", "8e", 0.0207, 0.3062, 0.4534], ["Ga", "8e", 0.1431, 0.7556, 0.9477], ["Sn", "2a", 0, 0, 0], ["Se", "8e", 0.0138, 0.6417, 0.9559], ["Se", "8e", 0.0919, 0.8947, 0.7422], ["Se", "8e", 0.1961, 0.794, 0.2924]], "relaxed_in": "r²SCAN+rVV10", "starting_structure": "a measured one from the Crystallography Open Database"}, "values": {"band_gap_by_G₀W₀_from_r²SCAN_in_eV": 2.92, "least_direct_gap_by_G₀W₀_from_r²SCAN_in_eV": 2.92, "excess_of_the_least_direct_gap_over_the_band_gap_by_G₀W₀_from_r²SCAN_in_eV": 0}, "notes_on_the_results": {"notes": ["Band gap by G₀W₀: 2.92 eV, direct, at Γ. Other k-points, in another valley or along a flat band, lie so near an edge in energy that whether the gap is direct is too close to tell. Taken at face value, the valence band is 0.03 eV lower at a point near k = (0.33, 0.33, 0.14) than at Γ. Here k is in the reciprocal axes of the conventional cell.", "In r²SCAN without rVV10, G₀W₀'s two edge states lie 1.95 eV apart. With bare exact exchange in place of r²SCAN's exchange and correlation they would lie 8.1 eV apart, so screening takes back 5.1 eV. The quasiparticles' weights Z are 0.78 at the top and 0.80 at the bottom.", "Convergence: 8 k-points, with the screening and the empty bands cut off at 100 eV, give an unconverged 2.91 eV. Extrapolating the mesh, from 3 and 8 points, changes that by +0.02 eV. Extrapolating the basis, by runs with harder PAW files and cutoffs of up to 260 eV on a coarser mesh, and by a remainder that is fitted to higher cutoffs in small cells, changes it by −0.01 eV. The numerical error is about ±0.06 eV, mostly from the basis.", "Spin–orbit coupling narrows r²SCAN's gap by 0.13 eV, and with its effect on each edge G₀W₀ would give about 2.79 eV."], "on_the_method": {"caveats": ["The numerical error is about ±0.06 eV, mostly from the basis."], "uncertainty_of_the_calculation": {"band gap": "0.06 eV"}}}, "run_times": {"this_calculation": ["G₀W₀@r²SCAN quasiparticle energies with their ground state, 5 runs (42 atoms): from 2.2 min (3 k-points, 3,048 bands, 100 eV screening cutoff) to 25 min (2 k-points, 11,867 bands, 260 eV screening cutoff) on 60 vCPUs (AMD EPYC), summing to 44 min.", "G₀W₀@r²SCAN quasiparticle energies with their ground state (42 atoms, 2 k-points, 3,048 bands, 100 eV screening cutoff): 2.7 min on 16 vCPUs (Intel Xeon).", "r²SCAN+rVV10 single point with band energies, 2 runs (42 atoms, 8 k-points): 15 s (bands at 2 k-points) and 21 s (bands at 1 k-point) on 16 vCPUs.", "r²SCAN single point (42 atoms, 8 k-points): 36 s on 4 vCPUs (AMD EPYC).", "r²SCAN single point (42 atoms, 32 k-points): 31 s on 16 vCPUs (AMD EPYC).", "r²SCAN single point with band energies, 2 runs (42 atoms, 8 k-points): 82 s (bands at 24 k-points) and 1.9 min (bands at 46 k-points) on 16 vCPUs (AMD EPYC).", "r²SCAN single point with band energies (42 atoms, 8 k-points, bands at 1 k-point): 61 s on 4 vCPUs (Intel Xeon).", "r²SCAN+SOC single point with band energies (42 atoms, 8 k-points, with a search for the band edges over many further k-points): 4.3 min on 16 vCPUs (AMD EPYC).", "Together these used 48 vCPU-hours."]}}